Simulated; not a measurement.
{"formula": "Sc6CuC4", "space_group": "Cmcm", "property": "electric field gradients and quadrupole couplings", "method": {"name": "r²SCAN", "program": "dft", "known_error": "In our tests on 74 crystals, 83 quadrupole couplings of various elements lay typically 10% from the measured ones, and within 25% four times in five, though small ones can be far off."}, "notes": ["The gradients are for atoms at rest. Vzz is the tensor's principal value of largest size. A coupling is the size of eQVzz/h, for the isotope's tabulated quadrupole moment Q (Stone, IAEA, INDC(NDS)-0833, 2021). A site's number counts its element's sites in the structure's order."], "caution": "Some of these results are doubtful; see the notes after them.", "structure": {"cell": {"a": 3.428, "b": 11.058, "c": 17.417}, "sites": [["Sc", "4a", 0, 0, 0], ["Sc", "4c", 0, 0.1755, 0.25], ["Sc", "8f", 0, 0.2697, 0.5754], ["Sc", "8f", 0, 0.47, 0.1464], ["Cu", "4c", 0, 0.8688, 0.25], ["C", "8f", 0, 0.0946, 0.1342], ["C", "8f", 0, 0.363, 0.0413]], "relaxed_in": "r²SCAN", "starting_structure": "a calculated one from the Alexandria database"}, "values": {"sites": {"Sc1": {"Vzz_1e21_V_per_m2": 3.86, "asymmetry": 0.08, "isotope": "45Sc", "quadrupole_coupling_size_MHz": 20.5, "highest_NQR_line_MHz": 4.39}, "Sc2": {"Vzz_1e21_V_per_m2": -8.59, "asymmetry": 0.74, "isotope": "45Sc", "quadrupole_coupling_size_MHz": 45.7, "highest_NQR_line_MHz": 9.22}, "Sc3": {"Vzz_1e21_V_per_m2": 3.8, "asymmetry": 0.0, "isotope": "45Sc", "quadrupole_coupling_size_MHz": 20.2, "highest_NQR_line_MHz": 4.33}, "Sc4": {"Vzz_1e21_V_per_m2": 3.56, "asymmetry": 0.23, "isotope": "45Sc", "quadrupole_coupling_size_MHz": 18.9, "highest_NQR_line_MHz": 4.03}, "Cu": {"Vzz_1e21_V_per_m2": -5.23, "asymmetry": 0.96, "Vzz_axis": "along a", "isotope": "63Cu", "quadrupole_coupling_size_MHz": 27.8, "highest_NQR_line_MHz": 15.9}, "C1": {"Vzz_1e21_V_per_m2": 1.48, "asymmetry": 0.15}, "C2": {"Vzz_1e21_V_per_m2": 0.84, "asymmetry": 1.0}}}, "ground_state": {"method": "r²SCAN", "program": "dft", "energy_above_hull_meV_per_atom": 109, "magnetic_order": "none"}, "notes_on_the_results": {"notes": ["By Löwdin's projections, Cu's d orbitals hold 9.74 electrons, and dxy + dx²−y² − (dxz + dyz)/2 − dz² is +0.01, with z along the axis of Vzz. These counts move charge from anions to cations, so they compare only between sites with like neighbours, and to about 0.03 electron. A positive imbalance makes Vzz more positive, but uneven p orbitals, which aren't counted, often outweigh it.", "At Sc1, Sc2, Sc3, Sc4, C1 and C2, a coarser mesh of k-points may change the gradient by up to a quarter, or by 0.04 × 10²¹ V/m² where it is small.", "Where the asymmetry is near 1, Vzz's sign and axis say little."]}, "run_times": {"this_property": ["r²SCAN single point with electric field gradients, 2 runs (22 atoms): 21 s (300 k-points) and 43 s (588 k-points) on 16 vCPUs (Intel Xeon).", "r²SCAN single point (22 atoms, 300 k-points): 52 s on 16 vCPUs (Intel Xeon).", "Together these used 31 vCPU-minutes."]}}